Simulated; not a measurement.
{"formula": "Sc3Pd4Cu", "space_group": "R-3m", "property": "relaxed structure and formation energy", "method": {"name": "r²SCAN", "program": "dft", "known_error": "On alloys and other crystals with few anions or none in our tests, it missed measured formation enthalpies by 0.05 eV per atom and volumes by 1.5% on average. Its competing phases and elements may have used any of our builds. Put on one zero, their energies agreed within 0.13 meV per atom in nine of ten, but about one magnetic run in fifty ended in another state."}, "notes": ["A learned potential took the relaxation's first steps, and DFT finished it. No distortion of lower symmetry was looked for, except any that an order of spins or orbitals brings, so the crystal may be unstable against one.", "The hull is built from a list of measured and predicted phases of these elements, in the same method. Most of those were relaxed by a learned potential and then loosely by DFT, which in a few left the potential's cell as it was.", "In our tests the cohesive energies of 22 transition metals missed by 0.4 eV per atom on average, and a compound carries its elements' errors in proportion.", "The states at the Fermi level are averaged over about 0.1 eV.", "A label such as Sc1 counts that element's sites, in the structure's order.", "The formation energy is relative to hcp Sc (ferromagnetic in r²SCAN, unlike the real metal; the moments lower that metal by about 40 meV per Sc atom), fcc Pd (ferromagnetic in r²SCAN, unlike the real metal; the moments lower that metal by about 10 meV per Pd atom) and fcc Cu.", "Our list of phases has no other structure of this formula, so none was compared."], "caution": "Some of these results are doubtful; see the notes after them.", "structure": {"cell": {"a": 4.556, "c": 22.16}, "sites": [["Sc", "3a", 0, 0, 0], ["Sc", "6c", 0, 0, 0.2412], ["Pd", "6c", 0, 0, 0.121], ["Pd", "6c", 0, 0, 0.3755], ["Cu", "3b", 0, 0, 0.5]], "relaxed_in": "r²SCAN", "before_relaxation": {"source": "a calculated one from the Alexandria database", "space_group": "R-3m", "cell": {"a": 4.601, "c": 22.322}, "sites": [["Sc", "3a", 0, 0, 0], ["Sc", "6c", 0, 0, 0.2416], ["Pd", "6c", 0, 0, 0.121], ["Pd", "6c", 0, 0, 0.3749], ["Cu", "3b", 0, 0, 0.5]]}}, "values": {"formation_energy_eV_per_atom": -0.761, "energy_above_hull_meV_per_atom": 52, "cohesive_energy_eV_per_atom": 4.81, "band_gap_eV": 0.0, "states_at_fermi_level_per_eV_per_atom": 0.61, "unenhanced_sommerfeld_coefficient_mJ_per_K2_per_mol_of_atoms": 1.44, "density_g_per_cm3": 7.8, "volume_Å3_per_atom": 16.6, "magnetic_order": "none", "dimensions_of_bonding": 3, "is_polar": false, "nearest_neighbours_Å": {"Sc–Pd": 2.66, "Pd–Cu": 2.76}, "neighbours": {"Sc1": "8 Pd (2 at 2.68 and 6 at 2.79 Å) and 6 Sc at 3.33 Å", "Sc2": "8 Pd at 2.66 to 2.98 Å, 3 Cu at 3.11 Å and 3 Sc at 3.33 Å", "Pd1": "5 Sc (1 at 2.66, 1 at 2.68 and 3 at 2.71 Å), 3 Cu at 2.82 Å and 3 Pd at 3.16 Å", "Pd2": "1 Cu at 2.76 Å, 7 Sc (3 at 2.79, 3 at 2.85 and 1 at 2.98 Å) and 6 Pd (3 at 3.16 and 3 at 3.23 Å)", "Cu": "8 Pd (2 at 2.76 and 6 at 2.82 Å) and 6 Sc at 3.11 Å"}, "lowest_mixture_of_other_formulas": [{"formula": "ScPd", "space_group": "Pm-3m", "share_of_atoms": 0.542, "formation_energy_eV_per_atom": -0.908, "structure_is_from": "the Materials Project"}, {"formula": "Sc2Pd5Cu", "space_group": "Pbam", "share_of_atoms": 0.333, "formation_energy_eV_per_atom": -0.832, "structure_is_by_analogy": true}, {"formula": "ScPdCu4", "space_group": "F-43m", "share_of_atoms": 0.125, "formation_energy_eV_per_atom": -0.35, "structure_is_from": "OQMD"}], "energy_above_that_mixture_meV_per_atom": 52}, "notes_on_the_results": {"notes": ["In a separate calculation of its elastic constants at 0 K, a strain lowered the structure's energy, so it came out mechanically unstable. These values are for it undistorted.", "No lower state came from starting with parallel spins."]}, "run_times": {"relaxation_and_ground_state": ["The learned potential PET-MAD, first guess at the structure, which DFT may not use (8 atoms): 12 s on 4 vCPUs (AMD EPYC).", "r²SCAN single point, 5 runs (8 atoms): from 8 s (256 k-points, light settings) to 18 s (864 k-points) on 4 vCPUs (AMD EPYC), summing to 62 s.", "r²SCAN relaxation (8 atoms, 256 k-points, 5 steps): 17 s on 4 vCPUs (AMD EPYC).", "r²SCAN single point with band energies (8 atoms, 392 k-points, bands at 180 k-points): 11 s on 16 vCPUs (AMD EPYC).", "Together these used 9.0 vCPU-minutes."]}}